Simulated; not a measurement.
{"formula": "Y2RuGeSi", "space_group": "C2/m", "property": "magnetic ground state among collinear orders", "method": {"name": "r²SCAN", "program": "dft", "known_error": "On metals with no moment on V to Ni or in an f shell in our tests, it told rightly whether a magnet has a net moment or is an antiferromagnet in 4 of 7, gave moments to 7 of 18 that have no magnetic order, and made weak magnets' moments several times too large. Its competing phases and elements may have used any of our builds. Put on one zero, their energies agreed within 0.13 meV per atom in nine of ten, but about one magnetic run in fifty ended in another state."}, "notes": ["The moments are spins alone, and a site's is that within a sphere whose radius is about 0.4 of its atom's shortest bond.", "A label such as Y2 counts that element's sites, in the structure's order.", "The polarisation is averaged over about 0.1 eV."], "caution": "Some of these results are doubtful; see the notes after them.", "values": {"magnetic_order": "ferromagnetic", "kind_of_order_is_decided_in_this_method": false, "net_moment_μB_per_formula_unit": 0.27, "magnetisation_T": 0.031, "site_moments_μB": {"Y2": 0.08}, "spin_polarisation_at_fermi_level_percent": 40, "list_of_orders": [{"order": "parallel spins", "energy_meV_per_magnetic_atom": 0}, {"order": "no moments", "energy_meV_per_magnetic_atom": 4.7}]}, "structure": {"cell": {"a": 10.695, "b": 4.209, "c": 10.174, "beta": 118.48}, "sites": [["Y", "4i", 0.0032, 0, 0.1718], ["Y", "4i", 0.1855, 0, 0.6119], ["Ru", "4i", 0.2674, 0, 0.1218], ["Ge", "4i", 0.4892, 0, 0.6255], ["Si", "4i", 0.3508, 0, 0.9373]], "relaxed_in": "r²SCAN", "starting_structure": "a calculated one from the Open Quantum Materials Database"}, "ground_state": {"method": "r²SCAN", "program": "dft", "energy_above_hull_meV_per_atom": 25}, "notes_on_the_results": {"notes": ["By their coarse meshes of k-points, the list's energies can be several meV off.", "The magnetic order is undecided, since a rougher run with opposed spins, which are slight within the atomic spheres, ended near or below parallel spins and wasn't followed up. The values are for the lowest of the other states. DFT often gives a metal weak moments that the real one lacks, so this one's may not be real.", "No state is clearly lower than this one, of those found from seven collinear starts. The list's distances and energies, per magnetic atom, are from rougher runs with fewer k-points, on the structure relaxed from parallel spins. With the two compared states relaxed and with the full k-points, the best other state lies 4.4 meV per magnetic atom higher. One rougher run, whose opposed spins are slight within the atomic spheres, ended 0.7 meV per magnetic atom above parallel spins, and isn't counted among the other states. So parallel spins may lead by less or not at all. The atoms that count as magnetic here are half of the Y."]}}